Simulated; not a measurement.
{"formula": "NaAuTe2", "space_group": "P2_1/c", "property": "Mössbauer parameters", "of": {"nucleus": "197Au"}, "method": {"name": "r²SCAN+rVV10", "program": "dft", "known_error": "Those of linear gold(I) were 11 to 38% too small, and those of square-planar gold(III) up to 1.9 mm/s off, most of all where the measured one is near zero."}, "notes": ["Spin–orbit coupling is left out, which can move the gradients at and beside Au and Te. In our tests it moved some heavy elements' by next to nothing, and Bi's in Bi₂Se₃ by over half.", "The remaining notes are on the crystal's structure and ground state.", "Without spin–orbit coupling, a narrow gap in r²SCAN+rVV10 of a compound of Sb, Te, Hg or Tl can be too wide as well as too narrow.", "With spin–orbit coupling a gap in r²SCAN+rVV10 is usually too narrow, so it needn't be nearer the real one than the gap without."], "values": {"sites": {"Au": {"isomer_shift_mm_per_s": null, "quadrupole_splitting_mm_per_s": 2.72, "Vzz_1e21_V_per_m2": 25.5, "asymmetry": 0.17, "Vzz_axis": "at 88° to its shortest bond (to Te)"}}}, "structure": {"cell": {"a": 7.564, "b": 8.886, "c": 7.191, "beta": 106}, "sites": [["Na", "4e", 0.2288, 0.1316, 0.0165], ["Au", "4e", 0.2775, 0.6305, 0.9878], ["Te", "4e", 0.0808, 0.662, 0.2472], ["Te", "4e", 0.4812, 0.0808, 0.7111]], "relaxed_in": "r²SCAN+rVV10", "starting_structure": "a guess, made by putting other elements into another crystal's structure, and relaxing or resizing it with learned potentials"}, "ground_state": {"method": "r²SCAN+rVV10", "program": "dft", "energy_above_hull_meV_per_atom": 0, "magnetic_order": "none"}, "notes_on_the_results": {"notes": ["The parameters are for atoms at rest. Velocities are for the γ ray of 77.3 keV. The splitting has the sign of eQVzz, for the ground level's tabulated quadrupole moment Q of +547 mb (Stone, IAEA, INDC(NDS)-0833, 2021).", "At Au the isomer shift comes out as +2.03 mm/s.", "By Löwdin's projections in the DFT code, Au's d orbitals hold 9.57 electrons, and dxy + dx²−y² − (dxz + dyz)/2 − dz² is −0.29, with z along the axis of Vzz. These counts move charge from anions to cations, so they compare only between sites with like neighbours, and to about 0.03 electron. A positive imbalance makes Vzz more positive, but uneven p orbitals, which aren't counted, often outweigh it.", "The isomer shift is against a source in Pt, from the density at the nucleus by a straight line that is fitted to the measured shifts of 12 sites. It misses those by nearly a fifth of their range, so the shift isn't given as a value."]}, "run_times": {"this_property": ["r²SCAN+rVV10 single point with electric field gradients (16 atoms, 90 k-points): 60 s on 4 vCPUs (Intel Xeon).", "r²SCAN+rVV10 single point (16 atoms, 90 k-points): 38 s on 16 vCPUs (Intel Xeon).", "Together these used 14 vCPU-minutes."]}}